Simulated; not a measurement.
{"formula": "LiTaF6", "space_group": "R-3", "property": "point defect", "of": {"defect": "F vacancy"}, "method": {"name": "HSE06 supercell at one k-point, with the atoms held where r²SCAN left them after a search in PBEsol, and corrected for its size", "program": "VASP 6.6.1, with our DFT code for the band gap and the permittivities, and pydefect 0.10.1 for the correction", "known_error": "Seven anion vacancies' levels were 0.5 eV from measured ones on average."}, "notes": ["Charges from +1 to −1 were calculated, in a supercell of 64 atoms whose images lie 10.4 Å apart. There, at one mean-value k-point, away from Γ, VASP relaxed seven defect structures with PBEsol, and then, with r²SCAN, the best at each charge that the defect held. A relaxation stops, often at its first step in the second functional, once it is predicted to gain under 4 meV more in the first or 8 meV in the second, and that gain is counted. One that runs out of steps may have up to 50 meV left. The size correction (after Kumagai and Oba) uses a static permittivity of 6.0 to 6.3 by axis.", "The remaining notes are on the crystal's structure and ground state.", "The gap of a halide in r²SCAN is typically 25 to 35% too narrow, by our tests.", "With spin–orbit coupling a gap in r²SCAN is usually too narrow, so it needn't be nearer the real one than the gap without."], "caution": "Some of these results are doubtful; see the notes after them.", "structure": {"cell": {"a": 5.205, "c": 13.618}, "sites": [["Li", "3a", 0, 0, 0], ["Ta", "3b", 0, 0, 0.5], ["F", "18f", 0.0088, 0.4023, 0.2475]], "relaxed_in": "r²SCAN", "starting_structure": "a calculated one from the Materials Project"}, "values": {"host_band_gap_eV": 8.61, "stable_charges": [1, 0], "transition_levels": [{"charges": "+1/0", "above_valence_band_eV": 6.77, "below_conduction_band_eV": 1.84}]}, "ground_state": {"method": "r²SCAN", "program": "our DFT code", "energy_above_hull_meV_per_atom": 0, "magnetic_order": "none"}, "notes_on_the_results": {"notes": ["VASP then ran HSE06 on three of the defect's structures and on the perfect cell, with the atoms held. Those are the states that were stable in r²SCAN or might become so, and the hybrid hasn't tested any other charge. The valence-band top is the perfect cell's highest level, moved by r²SCAN's step from its k-point to the true top, and the gap of 8.6 eV is HSE06's by our DFT code. These values leave out spin–orbit coupling, which narrows the ground state's gap by 0.15 eV.", "As the Fermi level rises through the gap, the defect's charge goes from +1 to 0. (+1/0) lies 6.77 eV above the valence-band top and 1.84 eV below the conduction-band bottom. No negative state was found to be stable in the gap (though the crossing (0/−1) lies only 0.45 eV inside the conduction band).", "Counting from the valence-band top, the study from r²SCAN's energies, in the same gap, has (+1/0) at 6.74 eV.", "At a charge of +1, its nearest Ta (at first 1.91 Å away) moves about 0.4 Å outwards, and its nearest Li (at first 2.01 Å away) moves about 0.25 Å outwards. At a charge of 0, with one unpaired electron and 88% of the atoms' spin on one Ta, its nearest Ta (at first 1.91 Å away) moves about 0.35 Å outwards, and its nearest Li (at first 2.01 Å away) moves about 0.2 Å outwards.", "HSE06 often makes so wide a gap too narrow, by a few tenths of an eV or, in the widest, by over 2 eV, so levels may lie further from one edge or both than is given, and one just inside the true gap may be missed."]}, "run_times": {"this_property": ["Our DFT code, r²SCAN single point (8 atoms, 98 k-points): 5 s on 4 vCPUs (AMD EPYC).", "Our DFT code, HSE06 single point with band energies (8 atoms, 4×4×4 k-mesh, bands at 1 k-point): 12 s on 16 vCPUs (AMD EPYC).", "Our DFT code, r²SCAN single point with band energies (8 atoms, 6×6×6 k-mesh, bands at 4 k-points): 6 s on 4 vCPUs (AMD EPYC).", "Our DFT code, r²SCAN DFPT Γ-point phonons, permittivity and Born charges with their ground state (8 atoms, 98 k-points, further k-points of its own for the field's response): 13 s on 16 vCPUs (AMD EPYC).", "pydefect, finite-size charge corrections, 8 runs: 2 to 3 s each on 4 vCPUs, summing to 19 s.", "Its runs, timed or not, include those on the perfect crystal, and the semilocal search for the defect's structures."]}}